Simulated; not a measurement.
{"formula": "HoB2", "space_group": "P6/mmm", "property": "relaxed structure and ground state", "method": {"name": "vdW-DF2", "program": "VASP 6.6.1", "in_general": "The crystal is relaxed with density functional theory in VASP, a plane-wave PAW code, using vdW-DF2, a nonlocal van der Waals functional, with spin. DFT starts from a learned potential's guess (PET-MAD or PET-OMat) where that lies near the starting structure, and from the starting structure too where the guess goes far. A few collinear magnetic orders are tried wherever a moment survives, and the relaxation keeps the starting symmetry unless such an order lowers it. All this is at 0 K, for perfectly ordered crystals, without zero-point energy, spin–orbit coupling or a Hubbard U. VASP gives the energies, forces and stresses, and our own optimiser moves the atoms and the cell, with the stress corrected for the finite cutoff.", "caveats": ["Holding 4f in the core can leave false steps in formation energy against La and Lu, which keep it in the valence. We haven't measured them in vdW-DF2. A frozen 4f shell overstates the lanthanides' contraction. In our r²SCAN tests against measured cells, insulators' volumes were typically 2% too large with Pr or Nd and 1 to 2% too small with Dy to Tm, against 0.5% too large with Y, La or Lu.", "Our PAW files hold the 4f electrons of Ho in the core, as those of a trivalent ion, so its 4f moments and levels are left out unless a method treats that shell by name."]}, "notes": ["Ho is calculated as trivalent, with its 4f electrons held in the core, so their moment and levels are left out.", "Holding 4f in the core can leave false steps in formation energy against La and Lu, which keep it in the valence. We haven't measured them in vdW-DF2. A frozen 4f shell overstates the lanthanides' contraction. In our r²SCAN tests against measured cells, insulators' volumes were typically 2% too large with Pr or Nd and 1 to 2% too small with Dy to Tm, against 0.5% too large with Y, La or Lu."], "structure": {"cell": {"a": 3.312, "c": 3.917}, "sites": [["Ho", "1a", 0, 0, 0], ["B", "2d", "1/3", "2/3", 0.5]], "relaxed_in": "vdW-DF2", "starting_structure": "a measured one from the Crystallography Open Database", "before_relaxation": {"space_group": "P6/mmm", "cell": {"a": 3.281, "c": 3.813}, "sites": [["Ho", "1a", 0, 0, 0], ["B", "2d", "1/3", "2/3", 0.5]]}}, "values": {"volume_Å3_per_atom": 12.4, "density_g_per_cm3": 8.33, "formation_energy_eV_per_atom": -0.489, "band_gap_eV": 0.0, "magnetic_order_without_4f_moments": "none"}, "measured": ["Measured at an unlisted temperature: a = 3.281 Å and c = 3.813 Å (Institute of Physics, Conference Series 37, 255, 1978; COD 1510717). The relaxed volume is 4.7% larger."], "notes_on_the_results": {"notes": ["Relaxed HoB₂: space group P6/mmm, 3 atoms in the primitive cell, 12.40 Å³ per atom, 8.33 g/cm³", "Neighbours: Ho has 12 B at 2.74 Å and 6 Ho at 3.31 Å. B has 3 B at 1.91 Å and 6 Ho at 2.74 Å.", "Formation energy: −0.489 eV per atom, from hcp Ho (space group P6_3/mmc) and α-rhombohedral B (space group R-3m).", "Magnetism: no moments. No lower state came from starting with parallel spins. Ho's 4f moment is left out, since its 4f electrons are held in the core.", "Band gap (vdW-DF2): none, so it is a metal. The density of states at the Fermi level, averaged over about 0.1 eV, is 0.32 per eV per atom."]}, "run_times": {"this_calculation": ["VASP, vdW-DF2 single point, 3 runs (3 atoms, light settings): from 9 s (800 k-points) to 18 s (800 k-points, spin-polarised) on 16 vCPUs, summing to 39 s.", "The learned potential PET-OMat, finite-difference Hessian to precondition DFT's relaxation, 2 runs (3 atoms): 8 to 9 s each on 4 vCPUs (Intel Xeon).", "VASP, vdW-DF2 relaxation, 2 runs (3 atoms, 3 steps): 23 s (648 k-points) and 41 s (3,584 k-points) on 16 vCPUs (AMD EPYC).", "VASP, vdW-DF2 single point with band energies (3 atoms, 1,440 k-points, bands at 248 k-points): 16 s on 16 vCPUs (AMD EPYC).", "Together these used 33 vCPU-minutes."]}}